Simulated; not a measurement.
{"formula": "Sr3W2O9", "space_group": "C2/c", "property": "core-level shift in X-ray photoemission", "of": {"line": "W 4f", "reference": "tungsten, in space group 229"}, "method": {"name": "r²SCAN without spin–orbit coupling, with a core electron taken out of one atom in a supercell of 84 atoms, and the valence electrons relaxed (ΔSCF). Our own script subtracts the reference crystal's result", "program": "VASP 6.6.1, with our DFT code and pydefect 0.10.1 for a charged supercell's images", "known_error": "In our tests on 16 lines of oxides with a gap, 11 shifts were 0.4 to 1.5 eV above the measured ones, by 1.1 on average, and the others, which were Ti's and those of the narrow-gap Bi₂O₂Se, were up to 0.8 below them."}, "notes": ["The hole leaves the supercell charged. The screening part includes a correction of +0.43 eV for its periodic images, with the electrons' permittivity of 4.0 to 4.5 that our DFT code gives in r²SCAN.", "Counted from the valence band's top, as the known error's measurements of such crystals are too, a shift tells as much of that top as of the atom's charge. Counted from the Fermi level, as most spectra are, the line would lie higher by up to that top's real distance from the conduction band. The top is r²SCAN's, whose error differs between kinds of state, so a small shift between two crystals with unlike tops may be the functional's.", "A positive shift is a higher binding energy than the reference's. The initial-state part is from the level's depth in the ground state, and the screening part is positive where the hole is screened less well than in the reference. Satellites, vibrations and surfaces are left out.", "The level's depth is from the crystal's own cell, and the screening part from two runs of the supercell with the same settings, with the hole and without. There the hole's atom is a species of its own, and the others may have softer PAW files.", "The reference was calculated at its measured structure.", "The remaining notes are on the crystal's structure and ground state.", "The measured crystal that matches it was made under high pressure, and may be only metastable at normal pressure.", "In a wide-gap oxide of Ti, V, Nb, Ta, Mo or W, the gap in r²SCAN is typically 0 to 15% below the measured edge of absorption, by our tests."], "values": {"binding_energy_from_the_valence_band_top_eV": 32.96, "binding_energy_shift_eV": 1.56, "initial_state_part_eV": -0.02, "screening_part_eV": 1.58, "counted_from": "the valence band's top", "reference_counted_from": "the Fermi level"}, "structure": {"cell": {"a": 9.666, "b": 5.585, "c": 13.778, "beta": 103.15}, "sites": [["Sr", "4e", 0, 0.2405, 0.25], ["Sr", "8f", 0.1036, 0.2517, 0.5629], ["W", "8f", 0.1988, 0.259, 0.844], ["O", "4e", 0, 0.7472, 0.25], ["O", "8f", 0.1163, 0.2061, 0.0906], ["O", "8f", 0.1202, 0.4829, 0.9124], ["O", "8f", 0.158, 0.0075, 0.4061], ["O", "8f", 0.2441, 0.4295, 0.2614]], "relaxed_in": "r²SCAN", "starting_structure": "a measured one from the Crystallography Open Database"}, "ground_state": {"method": "r²SCAN", "program": "our DFT code", "energy_above_hull_meV_per_atom": 17, "magnetic_order": "none"}, "run_times": {"this_property": ["Our DFT code, r²SCAN DFPT permittivity and Born charges with their ground state (28 atoms, 30 k-points, 30-point k-mesh for the density and further k-points of its own for the field's response): 34 s on 16 vCPUs (AMD EPYC).", "pydefect, image-charge correction: 1 s on 4 vCPUs (AMD EPYC).", "Its runs, timed or not, include those on its reference."]}}